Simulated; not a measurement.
{"formula": "Gd2Ni17", "space_group": "P6_3/mmc", "property": "magnetic ground state among collinear orders", "method": {"name": "r²SCAN", "program": "dft", "known_error": "On metals of V to Ni other than oxides and halides in our tests, it told rightly whether a magnet has a net moment or is an antiferromagnet in 82 of 96, made strong magnets' net moments 14% too large on average, and gave moments to 13 of 22 that have no magnetic order. Its competing phases and elements may have used any of our builds. Put on one zero, their energies agreed within 0.13 meV per atom in nine of ten, but about one magnetic run in fifty ended in another state."}, "notes": ["The moments are spins alone, and a site's is that within a sphere whose radius is about 0.4 of its atom's shortest bond.", "A label such as Gd1 counts that element's sites, in the structure's order.", "The polarisation is averaged over about 0.1 eV.", "Moments that are too large can reverse the polarisation's sign, as they do in iron.", "In our tests r²SCAN made most magnetic metals' net moments too large, a few by over half. A weak moment can be several times too large, and even a large one may not be real."], "caution": "Some of these results are doubtful; see the notes after them.", "structure": {"cell": {"a": 8.243, "c": 7.949}, "sites": [["Gd", "2b", 0, 0, 0.25], ["Gd", "2c", "1/3", "2/3", 0.25], ["Ni", "4f", "1/3", "2/3", 0.6033], ["Ni", "6g", 0.5, 0, 0], ["Ni", "12j", 0.3742, 0.0462, 0.25], ["Ni", "12k", 0.166, 0.332, 0.0201]], "relaxed_in": "r²SCAN", "starting_structure": "a calculated one from the Materials Project"}, "values": {"magnetic_order": "ferrimagnetic", "kind_of_order_is_decided_in_this_method": false, "net_moment_μB_per_formula_unit": 5.12, "magnetisation_T": 0.25, "site_moments_μB": {"Gd1": 7.13, "Gd2": 7.1, "Ni1": -0.64, "Ni2": -0.63, "Ni3": -0.67, "Ni4": -0.6}, "spin_polarisation_at_fermi_level_percent": 68, "list_of_orders": [{"order": "the ground state's order (spins opposed in none of the Gd1–Gd1 pairs at 3.97 Å, none of the Gd1–Gd2 pairs at 4.76 Å and all of the Gd2–Ni1 pairs at 2.81 Å)", "energy_meV_per_magnetic_atom": -7.0}, {"order": "spins opposed in none of the Gd1–Gd1 pairs at 3.97 Å, half of the Gd1–Gd2 pairs at 4.76 Å and half of the Gd2–Ni1 pairs at 2.81 Å", "energy_meV_per_magnetic_atom": -5.3}, {"order": "spins opposed in all of the Gd1–Gd1 pairs at 3.97 Å, half of the Gd1–Gd2 pairs at 4.76 Å and all of the Gd2–Ni1 pairs at 2.81 Å", "energy_meV_per_magnetic_atom": -5.2}, {"order": "parallel spins", "energy_meV_per_magnetic_atom": 0}]}, "measured": ["Measured: saturation moment per atom 0.493 μB (possible nickel contamination, not corrected).", "Measured: saturation moment per atom 0.463 μB (corrected for about 2% nickel impurity).", "Measured: saturation moment per atom 0.463 μB."], "ground_state": {"method": "r²SCAN", "program": "dft", "energy_above_hull_meV_per_atom": 15}, "notes_on_the_results": {"notes": ["By their coarse meshes of k-points, the list's energies can be several meV off.", "The magnetic order is undecided, since the lowest states are too close to rank with confidence. One of them has a net moment of 2.0 μB per formula unit, and the values are for another. Spins are parallel out to 2.66 Å, and opposed in all of the Gd2–Ni1 pairs at 2.81 Å and in all of the Gd1–Ni3 pairs at 2.91 Å.", "This is the lowest state found from 86 collinear starts. The list's distances and energies, per Gd or Ni atom, are from rougher runs with fewer k-points, on the structure relaxed from parallel spins. With the full k-points, and relaxed only where that promised a gain, this state lies 6.9 meV per Gd or Ni atom below parallel spins. Relaxing this order promised next to no gain, so its structure is the one to which the parallel start relaxed. The list leaves out further states, from −3.6 up."]}}